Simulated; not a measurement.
{"formula": "ScPt2Si", "space_group": "Cmcm", "property": "orbital make-up of the electronic states", "method": {"name": "r²SCAN, with Löwdin's projections of the states", "program": "our DFT code", "known_error": "In our tests on 61 crystals, our DFT code and VASP agreed within 0.05 eV on a centre and 1 point on a share nine times in ten, but another choice of orbitals often changes a share by 10 to 60% of itself, and typically moves a centre by 0.1 eV, or by 0.3 for an early metal's d and 0.7 for a metal's p."}, "notes": ["Our DFT code projects the states on free atoms' orbitals, made orthogonal by Löwdin's method, and our own script averages over energy, so counts and shares are approximate.", "A shell's centre is the mean energy of the middle 80% of its filled states, over all its element's atoms, and its marks are the means around their 10% and 90% points. Its count includes its share of the bonds, so a formally empty shell has one too.", "Energies are from the Fermi level, and states are counted down to −12 eV, or −17 for Sc 3d and Si 3p. A shell may have gaps between its marks, so its centre is a mean and needn't be a level. Weight in a distant band can pull a mark far out, and the centre too.", "Densities of states are of both spins, and are converged to about 5%, except beside narrow peaks and in dips. Those at the Fermi level are averaged over about 0.1 eV, so beside a steep edge they take in its tail.", "The rest of the states lies in shells that aren't named, such as most elements' outer s, or in no orbital, as between the atoms. Most metals' empty p shells aren't projected on, so their neighbours' counts and shares take in part of that weight.", "The d shell of Sc is wide enough to take in part of the neighbours' states, so its weight in the filled states and at the Fermi level can be too high.", "These states are calculated without spin–orbit coupling, which would split Pt 5d."], "values": {"filled_shells": {"Sc 3d": {"electrons_per_atom": 1.9, "centre_eV": -2.67, "lower_mark_eV": -6.5, "upper_mark_eV": -0.5}, "Pt 5d": {"electrons_per_atom": 9.0, "centre_eV": -4.1, "lower_mark_eV": -6.3, "upper_mark_eV": -1.9}, "Si 3p": {"electrons_per_atom": 3.0, "centre_eV": -4.83, "lower_mark_eV": -7.4, "upper_mark_eV": -0.9}}, "states_at_the_fermi_level_per_eV_per_atom": 0.25, "mean_states_per_eV_per_atom_in_ranges_from_the_fermi_level": {"−1.5 to 0 eV": 0.42, "−0.3 to 0 eV": 0.23, "0 to 0.3 eV": 0.3, "0 to 1.5 eV": 0.43}, "shares_at_the_fermi_level_percent": {"Sc 3d": 32, "Si 3p": 27, "Pt 5d": 25, "the rest": 16}, "states_at_the_fermi_level_per_eV_per_atom_of_its_element": {"Sc 3d": 0.31, "Pt 5d": 0.12, "Si 3p": 0.26}}, "structure": {"cell": {"a": 3.705, "b": 9.835, "c": 6.971}, "sites": [["Sc", "4c", 0, 0.049, 0.25], ["Pt", "8f", 0, 0.361, 0.0481], ["Si", "4c", 0, 0.7676, 0.25]], "relaxed_in": "r²SCAN", "starting_structure": "a calculated one from the Materials Project"}, "ground_state": {"method": "r²SCAN", "program": "our DFT code", "energy_above_hull_meV_per_atom": 0, "magnetic_order": "none"}, "notes_on_the_results": {"notes": ["Within 1.5 eV of the Fermi level the density of states, per eV and atom and averaged over about 0.1 eV, is highest (0.74) at −1.45 eV. Within 1.5 eV of the Fermi level it is lowest (0.23) at −0.15 eV."]}, "run_times": {"this_property": ["Our DFT code, r²SCAN single point with density of states (8 atoms, 500 k-points, 3,610-point k-mesh for the density of states): 27 s on 16 vCPUs (Intel Xeon)."]}}